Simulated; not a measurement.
{"property": "formation energy and charge levels of a defect in a 2D semiconductor or insulator", "host": "monolayer ZrNCl (β)", "formula": "ZrNCl", "defect": "a vacancy on a site of Cl beside a vacancy on a site of Cl in the same plane of atoms", "symbol": "v_Cl–v_Cl", "series": ["Atoms on a site of Cl, beside a vacancy on a site of Cl in the same plane of atoms, in monolayer ZrNCl, with what is put in changing", "Monolayers with a vacancy on the site of an anion beside a vacancy on the site of an anion in the same plane of atoms, with the host changing"], "method": "Plane-wave PAW DFT in our DFT code, on a free-standing monolayer that repeats only in its plane, with no symmetry and no vibrations. r²SCAN+rVV10 made 57 rough relaxations in a cell of 72 sites at one k-point, from different sites, remade bonds, random moves and net spins, and from the lowest neutral shapes among 120 relaxations in a learned potential. The search had no starts from the learned potential PET-MAD. In 3,051 other cases its starts gave a neutral form over 0.1 eV (4% of a typical gap) below the other first starts' in 1.0%, and such a form of another defect in 2.4%. That test covered only neutral states. r²SCAN+rVV10 relaxed the lowest few at each charge in the main cell of 162 sites at Γ, and HSE06, which has no dispersion here, relaxed the lowest few of those, and each charge's shape at the next. r²SCAN+rVV10 also tried HSE06's lowest. rev-vdW-DF2 relaxed only r²SCAN+rVV10's lowest, or failing that HSE06's. Each of these three functionals has its own lattice, which is held. Forces were brought under 0.025 eV/Å. The charges from −2 to +2 were tried. The screened hybrid is a single point on HSE06's structure. It is r²SCAN with a share of exact exchange that follows the sheet's calculated screening, from 16% at short range to 100% at long range. Spin–orbit coupling is only in the values that name it, which are single points with any moment along the normal. Each listed charge's lowest state in the main cell was tested by our DFT code's search for lower electronic states. A charged cell is corrected to a lone defect by our own form of the dielectric-slab correction (after Komsa and others, Phys. Rev. X 4, 031044), with r²SCAN+rVV10's static polarisabilities and the far atoms' potentials.", "lab_check_and_known_error": "This kind missed its lab check for levels, sites and ionisation energies, and passed it for the type of doping. The levels were measured by tunnelling in Mo and W dichalcogenides on substrates, while these sheets are free, and are themselves uncertain by 0.1 to 0.35 eV. With spin–orbit shifts added, HSE06's one-electron levels missed 21 measured depths by 0.30 eV on average (14% of the gap, against a mark of 10%), mostly by being shallower, and ordered 87% of clearly different pairs rightly. Its charge transition levels missed 12 by 0.29 eV (15%), the screened hybrid's by 0.27 (14%), and both ordered only 55% rightly. HSE06 had the measured type of doping in 24 of 26 cases, and the site, shape or spin in 10 of 14, some of them measured on thicker crystals, and two hosts' ionisation energies missed by 3% on average. Before doubtful measurements were set aside those were 25 of 29, 10 of 15 and, for three hosts, 6%. No formation energy was checked against a measurement. In r²SCAN+rVV10, and mostly in Mo and W dichalcogenides, a cell about twice as large moved formation energies and levels by 0.02 eV on average (under 1% of the mean energy or gap), though a shallow carrier's can move by 0.2. In that functional VASP repeated 49 formation energies to 0.02 eV on average (0.7% of their mean size), and 99 levels to under 0.01 eV (0.3% of the gap). In 59 cases from across this kind, a search with three times the starts found an HSE06 state that was over 0.1 eV lower (4% of a typical gap) at 10 of 195 charges, by up to 0.85 eV, though at none in a Mo or W dichalcogenide.", "definitions": "A defect counts as named while its guests stay near their sites and no other atom leaves its own by most of a bond. Other defects of the same atoms, such as swaps, weren't searched in full. Charge transition levels are thermodynamic, between the lowest shapes and spins found at each charge, and include the weakly screened energy of charging a sheet in vacuum. Of the band gaps, only the screened hybrid's and G₀W₀'s have that energy too, so a level just beyond another method's edge (a negative depth) can be inside a free sheet's gap. The screened hybrid's depths can be a few tenths of an eV too large, as its gap is mostly wider than G₀W₀'s and lacks spin–orbit coupling. A substrate or a dielectric would narrow the gap, and make donors and acceptors shallower. A carrier spreads over the cell if its mean weight on the outer half of the atoms is over 60% of that on all. A charge that is only such a carrier isn't counted, and a method that doesn't hold a charge has no value for its levels. A defect that is positive at mid-gap acts as a donor, and one that is negative as an acceptor, while a neutral one may still be a deep trap. There two charges are given where a level lies within 0.1 eV, and a neutral defect's spread carrier counts as given up. The screening length is 2π times the in-plane polarisability. One-electron levels are Kohn–Sham eigenvalues above that method's valence band, aligned by the far atoms with no charge correction. They're among the ten bands on either side of the last filled one, less those that spread over the cell. Without spin or spin–orbit coupling each holds two electrons. HSE06's solid reservoirs have r²SCAN+rVV10's cells, which are scaled to its own minimum unless they hold layers, chains or molecules. In a limit that is rich in one of the host's elements, the monolayer sets the other's, and no further compound is considered. A method in which the monolayer is unstable against its elements has no such limits. Heights count from the bent sheet, and nearest atoms are in Å from the defect's middle, with z along the normal. Moments are Hirshfeld's. A small v is a vacancy.", "notes": ["v_Cl–v_Cl(0) has a spin that may depend on the cell and its k-point, since carriers spread over the cell.", "At the charge -1, HSE06 didn't hold a further electron at the defect.", "At the charge -2, r²SCAN+rVV10 didn't hold a further electron at the defect."], "host_values": {"lattice_constants_Å": {"HSE06": [3.604], "r²SCAN+rVV10": [3.604], "rev-vdW-DF2": [3.609]}, "bonds_in_HSE06_Å": {"Zr–N": [2.13, 2.15], "Zr–Cl": [2.75]}, "band_gap_eV": {"HSE06": 2.89, "screened hybrid": 3.88, "r²SCAN+rVV10": 2.19, "rev-vdW-DF2": 1.91, "r²SCAN+rVV10 with spin–orbit coupling": 2.19, "G₀W₀ from r²SCAN, on HSE06's structure": 3.54}, "valence_band_from_the_vacuum_eV": {"HSE06": -7.43, "screened hybrid": -7.97, "r²SCAN+rVV10": -6.95, "rev-vdW-DF2": -6.88, "r²SCAN+rVV10 with spin–orbit coupling": -6.95}, "static_screening_length_in_r²SCAN+rVV10_Å": 63.2, "carriers_trapped_by_the_perfect_sheet": {"about": "In the same cells and methods, the sheet with no defect was searched for a pair of holes or of electrons that traps itself, from joined atoms and broken bonds, and in HSE06 for a single carrier, from a few distortions. A positive depth means that they are lower trapped than in the band, and a negative one that the state is metastable. No barrier to trapping was calculated, and none of this was checked against a measurement.", "states": [{"carriers": "two holes", "structure_in_HSE06": "Of the host's atoms, these have drawn together: N–N from 2.69 to 1.55 Å.", "transition": "(+2/0)", "above_the_valence_band_eV": {"HSE06": -0.13, "screened hybrid": 0.3, "r²SCAN+rVV10": -0.67}}]}, "formation_energy_eV_per_formula_unit": {"HSE06": -5.98, "r²SCAN+rVV10": -6.49, "rev-vdW-DF2": -5.94}}, "formation_energy_when_neutral_eV": {"caution": "Some of these results are doubtful; see the notes after them.", "from Cl₂ gas": {"HSE06": 7.09, "r²SCAN+rVV10": 7.79, "rev-vdW-DF2": 7.0}, "notes_on_the_results": {"caution": ["A carrier spreads over the cell, so this value depends on the cell's size. In r²SCAN+rVV10 it moves by +0.47 eV from Γ to the zone's boundary."]}}, "energy_to_part_it_into_its_two_neutral_defects_eV": {"HSE06": 0.0, "r²SCAN+rVV10": 0.01, "rev-vdW-DF2": 0.02}, "charge_with_the_Fermi_level_at_mid_gap": {"HSE06": "+2", "screened hybrid": "+2", "r²SCAN+rVV10": "+2", "rev-vdW-DF2": "+2 or +1"}, "charges_stable_within_the_gap": {"HSE06": [2, 1, 0], "screened hybrid": [2, 1, 0]}, "charge_transition_levels": [{"transition": "(+2/+1)", "caution": "Some of these results are doubtful; see the notes after them.", "from_the_vacuum_eV": {"HSE06": -5.47, "screened hybrid": -5.44, "r²SCAN+rVV10": -5.63, "rev-vdW-DF2": -5.84, "r²SCAN+rVV10 with spin–orbit coupling": -5.63}, "above_the_valence_band_eV": {"HSE06": 1.95, "screened hybrid": 2.53, "r²SCAN+rVV10": 1.32, "rev-vdW-DF2": 1.04, "r²SCAN+rVV10 with spin–orbit coupling": 1.32}, "below_the_conduction_band_eV": {"HSE06": 0.94, "screened hybrid": 1.36, "r²SCAN+rVV10": 0.87, "rev-vdW-DF2": 0.87, "r²SCAN+rVV10 with spin–orbit coupling": 0.87}, "notes_on_the_results": {"caution": ["A carrier spreads over the cell, so this is a shallow, band-like level whose depth is mostly set by the cell's size, above all in the screened hybrid. In r²SCAN+rVV10 it moves by +0.19 eV from Γ to the zone's boundary."]}}, {"transition": "(+1/0)", "caution": "Some of these results are doubtful; see the notes after them.", "from_the_vacuum_eV": {"HSE06": -5.02, "screened hybrid": -4.99, "r²SCAN+rVV10": -5.17, "rev-vdW-DF2": -5.38, "r²SCAN+rVV10 with spin–orbit coupling": -5.17}, "above_the_valence_band_eV": {"HSE06": 2.41, "screened hybrid": 2.98, "r²SCAN+rVV10": 1.78, "rev-vdW-DF2": 1.5, "r²SCAN+rVV10 with spin–orbit coupling": 1.78}, "below_the_conduction_band_eV": {"HSE06": 0.48, "screened hybrid": 0.9, "r²SCAN+rVV10": 0.41, "rev-vdW-DF2": 0.41, "r²SCAN+rVV10 with spin–orbit coupling": 0.41}, "notes_on_the_results": {"caution": ["A carrier spreads over the cell, so this is a shallow, band-like level whose depth is mostly set by the cell's size, above all in the screened hybrid. In r²SCAN+rVV10 it moves by +0.28 eV from Γ to the zone's boundary."]}}], "agreement_of_the_methods": "HSE06, r²SCAN+rVV10 and rev-vdW-DF2 agree on the sign of the formation energy from the elements, and span 0.79 eV, or 10% of the largest. HSE06, screened hybrid, r²SCAN+rVV10 and rev-vdW-DF2 agree on its charge at mid-gap, though a level lies close to there. From the vacuum, the 4 functionals' (+2/+1) levels span 0.40 eV, or 14% of HSE06's gap. From the vacuum, the 4 functionals' (+1/0) levels span 0.39 eV, or 13% of HSE06's gap.", "states": [{"charge": 2, "method": "HSE06", "net_spin_μB": 0, "structure": "A site of Cl is empty, and around it N–Zr is 2.06, 2.08, 2.11 (×3) and 2.17 Å, against 2.13 Å in the perfect sheet. A site of Cl is empty, and around it N–Zr is 2.06, 2.08, 2.11 (×3) and 2.17 Å, against 2.13 Å in the perfect sheet. The two sites are 3.60 Å apart, in one plane of atoms.", "one_electron_levels_in_the_gap_eV": {"HSE06": [], "r²SCAN+rVV10 with spin–orbit coupling": []}, "charge_correction_eV": 3.47, "nearest_atoms": ["Zr 2.75 -0.47 1.28", "Zr 0.97 2.62 1.28", "Zr -0.97 -0.56 1.16", "Zr 0.90 -3.76 1.24", "Zr -2.80 2.66 1.23", "N 0.81 0.47 1.05", "N 2.60 -2.54 0.93", "N -0.90 3.53 0.93", "N -0.83 -2.61 0.89", "N -2.68 0.59 0.88", "Cl -2.59 -1.50 3.10", "Cl 0.90 4.61 3.10", "Cl 4.45 -1.52 3.11", "Cl -2.72 4.63 3.09", "Cl 2.65 -4.67 3.09", "Cl -4.47 1.59 3.09", "Cl -0.86 -4.67 3.09", "Cl 2.68 1.55 3.11"]}, {"charge": 1, "method": "HSE06", "net_spin_μB": 1, "structure": "A site of Cl is empty, and around it N–Zr is 2.06, 2.08, 2.10 (×2), 2.12 and 2.17 Å, against 2.13 Å in the perfect sheet. A site of Cl is empty, and around it N–Zr is 2.06, 2.08, 2.10 (×2), 2.12 and 2.17 Å, against 2.13 Å in the perfect sheet. The two sites are 3.60 Å apart, in one plane of atoms.", "electrons_spread_over_the_cell": 1, "one_electron_levels_in_the_gap_eV": {"HSE06": [], "r²SCAN+rVV10 with spin–orbit coupling": []}, "charge_correction_eV": 0.92, "nearest_atoms": ["Zr 2.75 -0.46 1.27", "Zr 0.97 2.62 1.27", "Zr -0.97 -0.56 1.15", "Zr 0.91 -3.75 1.23", "Zr -2.80 2.66 1.23", "N 0.81 0.47 1.04", "N 2.62 -2.54 0.93", "N -0.89 3.53 0.93", "N -0.82 -2.62 0.88", "N -2.68 0.60 0.88", "Cl -2.59 -1.50 3.11", "Cl 0.90 4.61 3.11", "Cl 4.45 -1.53 3.11", "Cl -2.71 4.63 3.10", "Cl 2.66 -4.67 3.10", "Cl -0.86 -4.67 3.09", "Cl -4.47 1.59 3.09", "Cl 2.67 1.54 3.12"]}, {"charge": 0, "method": "HSE06", "net_spin_μB": 0, "structure": "A site of Cl is empty, and around it N–Zr is 2.06, 2.09 (×2), 2.12 (×2) and 2.17 Å, against 2.13 Å in the perfect sheet. A site of Cl is empty, and around it N–Zr is 2.06, 2.08 (×2), 2.12 (×2) and 2.17 Å, against 2.13 Å in the perfect sheet. The two sites are 3.60 Å apart, in one plane of atoms.", "electrons_spread_over_the_cell": 2, "one_electron_levels_in_the_gap_eV": {"HSE06": [], "r²SCAN+rVV10 with spin–orbit coupling": []}, "nearest_atoms": ["Zr 0.97 2.61 1.25", "Zr 2.75 -0.46 1.25", "Zr 0.91 -3.75 1.22", "Zr -2.79 2.67 1.22", "Zr -0.97 -0.56 1.14", "N 0.80 0.46 1.03", "N -0.89 3.54 0.93", "N 2.63 -2.54 0.92", "N -2.68 0.60 0.88", "N -0.82 -2.63 0.88", "Cl -2.58 -1.49 3.12", "Cl 0.90 4.61 3.11", "Cl 4.44 -1.53 3.11", "Cl 2.66 1.53 3.13", "Cl -0.85 -4.66 3.10", "Cl 2.66 -4.66 3.11", "Cl -4.46 1.59 3.10", "Cl -2.71 4.63 3.11"], "next_states_found": [{"higher_by_eV": {"HSE06": 0.1}, "net_spin_μB": 2, "structure": "A site of Cl is empty, and around it N–Zr is 2.08 (×2), 2.11 (×3) and 2.16 Å, against 2.13 Å in the perfect sheet. A site of Cl is empty, and around it N–Zr is 2.08 (×2), 2.11 (×3) and 2.16 Å, against 2.13 Å in the perfect sheet. The two sites are 3.60 Å apart, in one plane of atoms."}]}], "run_times": ["r²SCAN+rVV10 single point in our DFT code (72 atoms): 18 s on 4 vCPUs (AMD EPYC).", "r²SCAN+rVV10 rough relaxations of the search, up to eight in turn, in our DFT code, 15 runs (70 atoms): 35 to 1,434 s each on 4 vCPUs (AMD EPYC 9755).", "relaxations with a learned potential, and not DFT (70 atoms): 9 s on one shared H100.", "r²SCAN+rVV10 single point in our DFT code, 5 runs (160 to 162 atoms): 46 to 175 s each on 16 vCPUs (AMD EPYC, AMD EPYC 9755, Intel Xeon 6975P-C, Intel Xeon Platinum 8488C).", "r²SCAN+rVV10 relaxation in our DFT code, 11 runs (160 atoms): 134 to 526 s each on 16 vCPUs (AMD EPYC 9755, Intel Xeon 6975P-C).", "HSE06 single point in our DFT code (162 atoms): 19 s on one H200.", "HSE06 relaxation in our DFT code, 5 runs (160 atoms): 17 to 31 s each on one H100.", "HSE06 search for a lower electronic state in our DFT code, 3 runs (160 atoms): 43 to 58 s each on one H100.", "r²SCAN+rVV10 search for a lower electronic state in our DFT code, 3 runs (160 atoms): 372 to 416 s each on 16 vCPUs (AMD EPYC 9755, Intel Xeon 6975P-C).", "screened hybrid single point in our DFT code (162 atoms): 34 s on one H200.", "screened hybrid single point with a search for a lower electronic state in our DFT code, 3 runs (160 atoms): 47 to 131 s each on one H100.", "rev-vdW-DF2 single point in our DFT code (162 atoms): 36 s on 16 vCPUs (AMD EPYC).", "rev-vdW-DF2 relaxation with a search for a lower electronic state in our DFT code, 3 runs (160 atoms): 140 to 450 s each on 16 vCPUs (AMD EPYC 9755).", "r²SCAN+rVV10 spin–orbit single point in our DFT code (162 atoms): 17 s on one H200.", "r²SCAN+rVV10 spin–orbit single point with a search for a lower electronic state in our DFT code, 3 runs (160 atoms): 22 to 44 s each on one H100."]}